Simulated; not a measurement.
{"formula": "AgCd2GaSe4", "space_group": "Cm", "property": "Bader charges", "method": {"name": "r²SCAN+rVV10, with Bader's analysis of the density", "program": "our DFT code", "known_error": "In our tests on over 100 crystals, our DFT code's and VASP's mean charges of an element differed by 0.01 e in the median, and by about 0.3 e at most, in perchlorates, where our DFT code's match a calculation with all the electrons."}, "notes": ["Sites are numbered by element in the order of the structure's list, and are given only where an element's atoms differ by 0.05 e or more.", "A Bader charge is not an oxidation state: in a salt it's usually smaller, and in an alloy it also counts how the atoms share the space.", "Our own script averages the atoms' charges, and gives any maximum of the density on a bond between two like atoms of a non-metal or metalloid to those atoms.", "The remaining notes are on the crystal's structure and ground state.", "r²SCAN+rVV10 puts Cu's and Ag's filled d levels too high, so such a compound's gap is typically 0.6 to 1.1 eV too narrow, and can close."], "caution": "The crystal's structure or ground state is in some doubt; see the notes after the results.", "structure": {"cell": {"a": 15.322, "b": 4.169, "c": 7.362, "beta": 115.85}, "sites": [["Ag", "2a", 0, 0, 0], ["Cd", "2a", 0.2301, 0, 0.8917], ["Cd", "2a", 0.7533, 0, 0.4414], ["Ga", "2a", 0.4923, 0, 0.4619], ["Se", "2a", 0.0377, 0, 0.6782], ["Se", "2a", 0.3154, 0, 0.3036], ["Se", "2a", 0.5635, 0, 0.2344], ["Se", "2a", 0.8103, 0, 0.8243]], "relaxed_in": "r²SCAN+rVV10", "starting_structure": "a calculated one from the Materials Project"}, "values": {"mean_charges_e": {"Ag": 0.33, "Cd": 0.8, "Ga": 1.09, "Se": -0.75}, "charges_of_unlike_sites_e": {"Se1": -0.75, "Se2": -0.8, "Se3": -0.71, "Se4": -0.76}, "mean_basin_volumes_Å3": {"Ag": 23.7, "Cd": 21.7, "Ga": 15.5, "Se": 32.2}}, "ground_state": {"method": "r²SCAN+rVV10", "program": "our DFT code", "energy_above_hull_meV_per_atom": 50, "magnetic_order": "none"}, "notes_on_the_results": {"notes": ["The remaining notes are on the crystal's structure and ground state.", "Another structure of this formula, one from Alexandria in space group I-42m, lies 48 meV per atom below the crystal."]}, "run_times": {"this_property": ["Our DFT code, r²SCAN+rVV10 single point with Bader charges (8 atoms, 200 k-points): 58 s on 4 vCPUs (AMD EPYC)."]}}